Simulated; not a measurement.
{"reaction": "[Au(C₂H₃N₃)(H₂O)₃]³⁺ ⇌ [Au(C₂H₃N₃)(OH)(H₂O)₂]²⁺ + H⁺", "what": "Loss of a proton from Au(III) with 1 × 1,2,4-triazole, at a net charge of +3", "ligand": {"name": "1,2,4-triazole", "as_a_neutral_molecule": "C₂H₃N₃", "SMILES_without_its_movable_protons,_and_with_its_donors_numbered": "c1[n:3]c[n-:1][n:2]1"}, "about": "An equilibrium in water at 25 °C and infinite dilution, of the sort that decides what wet etches, cleans and polishes dissolve and keep in solution. A complex here has one central atom, and is given in its lowest form found, with whatever number of bound waters that has. Ions and ligands are crossed to fill series, so many of these species would really precipitate, polymerise or react further, or form too slowly to be seen, and none of that is considered.", "series": ["Loss of a proton from M(III) with 1 × 1,2,4-triazole, at a net charge of +3", "Loss of a proton from Au(III) with 1 × L, at a net charge of +3", "Loss of a proton from Au(III) with n × 1,2,4-triazole, at a net charge of +3", "Loss of a proton from Au(III) with 1 × 1,2,4-triazole, at a net charge of q"], "method": {"solvent": "There are two models of the water, both inside a continuum. The fuller one gives each solute 12 explicit outer waters, beyond any that are bound to its centre. The other has no outer waters. The continuum has no hydrogen bonds, and hydrates small or highly charged ions too weakly, so without outer waters a reaction that neutralises charge is often too favourable by many powers of ten.", "structures": "The learned potential OrbMol-v2, with a cheap continuum and corrections from DFT, searched the number of bound waters, the donors, the protons' places, the shape and the conformation. The lowest forms were then relaxed in B3LYP-D4 by PySCF, in C-PCM water with SMD's radii, with def2-SVP on H to F, def2-TZVP on heavier atoms (less the main groups' f functions), and diffuse functions on N, chalcogens and halogens. They were ranked by their free energy in ωB97M-V, the main method, less 8 kJ/mol for each bound water, which is our estimate of its gain from outer waters. The lowest was given outer waters, as were any close second and any likely form with one or two more bound waters, which may last only among outer ones. The lowest of those was then taken, by that method and the potential's vibrations, or by DFT's own where those were in doubt. It's used in every method. The model with no outer waters uses the form from which that cluster was begun, which needn't be its own lowest. Except under its clusters, a species is described below as it is with no outer waters.", "outer_waters": "The learned potential searched about 250 arrangements of the outer waters on that form, and B3LYP-D4 relaxed the whole of the likeliest cluster in which the solute keeps its protons and ligands. Its vibrations are from one-sided differences of DFT's forces, less the potential's estimate of their anharmonic error. A solute X has the chemical potential of X(H₂O)₁₂, less that of (H₂O)₁₂ at a twelfth of the liquid's concentration. One minimum so stands for the liquid's many arrangements. Bound waters may come off as it relaxes, which leaves more than 12 outer ones, and those further ones are subtracted at water's own chemical potential. The solute's conformation isn't searched again among the waters, so it may keep an inner hydrogen bond that they would really open. A free ligand, or an ion with only water's ligands, usually has the mean of two or three independent searches. Any CCSD(T) value with outer waters is ωB97M-V's, plus what CCSD(T) changes in the reaction without them, in which each proton is for this counted as H₃O⁺ less H₂O. There is none if a species has another form among the waters.", "free_energies": "All methods share the terms for nuclear motion: a rigid rotor with B3LYP-D4's unscaled harmonic vibrations, from differences of its forces, with Grimme's free-rotor entropy for modes under about 100 cm⁻¹. Small imaginary wavenumbers, which waters' nearly free turns often give, count as real. The terms include the spin's multiplicity and the symmetry number, which for a complex and its clusters is that of its donors on the nearest ideal polyhedron, halved if it's chiral and its ligand isn't. A linear complex has the whole molecule's, if that is larger. Other forms, conformers and orbital degeneracy aren't counted. Solutes are at 1 mol/L, and water is the pure liquid.", "energies": "Final energies are single points by PySCF, in the def2-TZVPD basis with density fitting, in SMD's continuum of water at 25 °C, with SMD18's radii for Br and I and at least 2 Å for each metal. Elements past Kr have def2's scalar-relativistic core potentials, and there is no other relativity, no spin–orbit coupling and no counterpoise correction. The second continuum is C-PCM, with 1.2 times the van der Waals radii (1.32 Å for H, and at least 2.4 Å for metals) and no surface tensions. The values in a vacuum are on the same structures. There most ions with two or more negative charges don't bind their last electrons, which only the basis holds in. CCSD(T) is a composite estimate of its basis limit in a vacuum, with ωB97M-V's solvation energy added: Hartree–Fock in quadruple zeta, MP2's correlation extrapolated from triple and quadruple zeta (both by PySCF), and Psi4's DLPNO-CCSD(T) less its local MP2 in triple zeta, with its normal cut-offs, but for a tight one on pairs and looser ones on triples. The bases are jun-cc-pV(n+d)Z for H, B to F and Al to Cl, cc-pwCVnZ for the d block, and aug-cc-pwCVnZ less its highest diffuse shell for the heavier p block, with core potentials from Cu on. The d block's outer cores and the heavier p block's d shells are correlated, and other cores are frozen. On 14 small reactions of ours, the local approximation was 0.014 eV (0.6% of their mean size) from canonical CCSD(T) on average, and at most 0.04 eV (3%), and bound every complex a little too weakly.", "water": "With outer waters, a water molecule's chemical potential is the step from (H₂O)₁₂ to (H₂O)₁₃, by the means of about 16 searches of each. Without them, it's that of one molecule in the continuum, at 55.34 mol/L.", "protons": "With outer waters, the proton's chemical potential is calculated, as the step from (H₂O)₁₂ to H⁺(H₂O)₁₂. Without them it isn't calculated: its hydration free energy is −1112.5 kJ/mol, which Tissandier and colleagues derived from measurements (as given by Kelly, Cramer and Truhlar, J. Phys. Chem. B 111, 408).", "properties": "Charges, spins and Wiberg's bond orders are of ωB97M-V's orbitals in SMD, in intrinsic atomic orbitals that are built on the free atoms' Hartree–Fock orbitals. The frontier levels are that calculation's too, where the lowest empty one is often a diffuse state, and the dipole is about the centre of mass.", "tests": "Of 464 species that were searched again with twice the starts, 13 came out over 14 kJ/mol lower with outer waters, which is 2.5 powers of ten in a constant, and 13 as much higher. The largest fall was 25 kJ/mol. Of 925 searches of outer waters on ions that had several, 1 ended over 25 kJ/mol above their middle one, or the lower of two. Such a stray is left out, but wouldn't be noticed in a complex with a ligand, which nearly always has only one. In 189 reactions with no outer waters, ωB97M-V/def2-QZVPPD was 2.9 kJ/mol from the main method on average (4.2% of their free energies' mean size). In 189 reactions with no outer waters, ωB97M-V by Psi4 was 0.9 kJ/mol from the main method on average (1.3% of their free energies' mean size).", "runs": "The runs below include those on rival forms, whose warnings needn't apply to the forms that are used."}, "results": [{"model": "with 12 outer waters", "equation": "[Au(C₂H₃N₃)(H₂O)₃]³⁺ ⇌ [Au(C₂H₃N₃)(OH)(H₂O)₂]²⁺ + H⁺", "known_error": "Against 183 pKa values of complexes and oxoacids that were measured, or follow from measured constants, ωB97M-V's values with 12 outer waters were 1.6 powers of ten off on average (26% of their mean size), with a mean error of −0.3. The other methods' average misses were: PBE0-D3(BJ) 2.2, r²SCAN-D4 2.6, CCSD(T) 2.1 (on 81). Between like-charged cases that differ only in the ion or the ligand, the 1548 changes were off by 55% of their measured mean size, and 90% of the 1221 of a power of ten or more had the right sign. Within one oxidation state, the 563 changes were off by 80% of their measured mean size, and 85% of the 362 of a power of ten or more had the right sign. The check of ωB97M-V, whose marks were 2 powers of ten, 50% and 85%, was missed. For the 15 with this case's charges, the mean error was −0.6, with a standard deviation of 1.4. Too few have this ion or this ligand to give an error for those.", "scatter": "Independent searches of one solute's outer waters scatter by about 6 kJ/mol, which here is a standard deviation of about 1.4 in the value.", "pKa": {"ωB97M-V": -2.7, "PBE0-D3(BJ)": -2.6, "r²SCAN-D4": -2.9, "CCSD(T)": -4.3}, "agreement": "The 4 methods agree in sign, and span 1.7, or 63% of ωB97M-V's value. They share the structures and the model of the water, whose errors aren't in that spread."}, {"model": "with no outer waters", "equation": "[Au(C₂H₃N₃)(H₂O)₃]³⁺ ⇌ [Au(C₂H₃N₃)(OH)(H₂O)₂]²⁺ + H⁺", "known_error": "Against 184 pKa values of complexes and oxoacids that were measured, or follow from measured constants, ωB97M-V's values with no outer waters were 3.7 powers of ten off on average (61% of their mean size), with a mean error of −1.6. The other methods' average misses were: PBE0-D3(BJ) 3.7, r²SCAN-D4 3.6, LC-ωPBE-D3(BJ) 3.8, CCSD(T) 4.3 (on 98). Between like-charged cases that differ only in the ion or the ligand, the 1583 changes were off by 91% of their measured mean size, and 87% of the 1256 of a power of ten or more had the right sign. Within one oxidation state, the 564 changes were off by 118% of their measured mean size, and 85% of the 363 of a power of ten or more had the right sign. The check of ωB97M-V, whose marks were 2 powers of ten, 50% and 85%, was missed. For the 15 with this case's charges, the mean error was −6.8, with a standard deviation of 3.8. Too few have this ion or this ligand to give an error for those.", "pKa": {"ωB97M-V": -17.5, "PBE0-D3(BJ)": -15.4, "r²SCAN-D4": -16.9, "LC-ωPBE-D3(BJ)": -14.4, "CCSD(T)": -17.5}, "agreement": "The 5 methods agree in sign, and span 3.1, or 18% of ωB97M-V's value. They share the structures and the model of the water, whose errors aren't in that spread.", "in_another_continuum": {"ωB97M-V in C-PCM": -27.5}}], "free_energy's_parts_kJ_per_mol": {"ωB97M-V energy in a vacuum": 51.9, "ωB97M-V SMD solvation": 1017.0, "the protons' cited hydration": -1112.5, "B3LYP-D4 nuclear motion, with spin and symmetry": -56.4, "total with no outer waters": -100.0, "ωB97M-V change to the model with outer waters": 84.7, "total with 12 outer waters": -15.3}, "species": [{"species": "[Au(C₂H₃N₃)(H₂O)₃]³⁺", "spin": "singlet", "spins_tried": ["singlet"], "coordination_number": 4, "shape": "square planar", "opposite_each_other": ["H₂O and H₂O", "H₂O and ring N (like atom 1) of C₂H₃N₃"], "bonds_to_the_centre": [{"donor": "ring N (like atom 1) of C₂H₃N₃", "B3LYP-D4_lengths_Å": [1.986], "ωB97M-V_bond_orders": [0.51]}, {"donor": "H₂O", "B3LYP-D4_lengths_Å": [2.008, 2.017, 2.035], "ωB97M-V_bond_orders": [0.42, 0.39, 0.33]}], "ωB97M-V_charges_e": {"Au": 1.57, "C₂H₃N₃": 0.53, "H₂O, on average": 0.3}, "the_ligands'_movable_protons_are_on": {"ring N (like atom 3)": 1}, "most_positive_proton": {"on": "O", "ωB97M-V_charge_e": 0.483, "B3LYP-D4_bond_length_Å": 0.982}, "ωB97M-V_levels_eV": {"highest filled": -11.612, "lowest empty": -2.846}, "ωB97M-V_dipole_D": 6.09, "ωB97M-V_SMD_solvation_energy_kJ_per_mol": -1892.6, "CCSD_T1_diagnostic": 0.016, "B3LYP-D4_zero_point_energy_kJ_per_mol": 370.7, "symmetry_number": 2, "searched": {"relaxations by the learned potential": 176, "constitutions ranked by DFT": 9, "forms that DFT began to relax": 9}, "other_forms": [{"form": "[Au(C₂H₄N₃)(OH)(H₂O)₂]³⁺", "spin": "singlet", "shape": "square planar", "donors": {"ring N (like atom 1) of C₂H₄N₃": 1, "H₂O": 2, "OH": 1}, "the_ligands'_movable_protons_are_on": {"ring N (like atom 3)": 1, "ring N (like atom 1)": 1}, "free_energy_above_it_with_no_outer_waters_kJ_per_mol": {"ωB97M-V": -6.8, "PBE0-D3(BJ)": -7.0, "r²SCAN-D4": -8.0, "LC-ωPBE-D3(BJ)": -8.2}}], "B3LYP-D4_harmonic_wavenumbers_cm⁻¹": "61 72 104 135 184 187 218 236 248 306 315 382 497 510 543 624 672 724 726 766 854 893 912 918 959 978 993 1045 1094 1124 1200 1242 1367 1453 1543 1570 1580 1582 1594 3201 3292 3297 3543 3611 3625 3632 3678 3693", "B3LYP-D4_atoms_Å": "Au 0.000 0.000 0.000; C 1.789 -3.580 0.005; N 0.678 -3.980 -0.677; C -0.122 -2.913 -0.814; N 0.506 -1.908 -0.222; N 1.695 -2.307 0.290; H 2.621 -4.233 0.266; H -1.091 -2.883 -1.310; O 1.789 0.264 0.873; O -0.434 1.961 0.331; O -1.754 -0.338 -0.938; H -1.873 0.247 -1.717; H 0.075 2.556 -0.259; H 2.203 -0.648 0.936; H 0.481 -4.922 -1.025; H -2.521 -0.188 -0.344; H -1.381 2.170 0.189; H 1.709 0.629 1.782", "forms_compared_with_outer_waters": {"about": "Each is from its own search, and as DFT left it. Their free energies are by ωB97M-V and the learned potential's vibrations, and are unsure by about 10 kJ/mol. ", "forms": [{"form": "[Au(C₂H₃N₃)(H₂O)₃]³⁺", "spin": "singlet", "shape": "square planar", "donors": {"ring N (like atom 1) of C₂H₃N₃": 1, "H₂O": 3}, "the_ligands'_movable_protons_are_on": {"ring N (like atom 3)": 1}, "free_energy_kJ_per_mol": 0}, {"form": "[Au(C₂H₄N₃)(OH)(H₂O)₂]³⁺", "spin": "singlet", "shape": "square planar", "donors": {"ring N (like atom 1) of C₂H₄N₃": 1, "H₂O": 2, "OH": 1}, "the_ligands'_movable_protons_are_on": {"ring N (like atom 3)": 1, "ring N (like atom 1)": 1}, "free_energy_kJ_per_mol": 31}]}, "its_clusters_with_outer_waters": [{"hydrogen_bonds_given_to_the_outer_waters": 7, "hydrogen_bonds_taken_from_them": 1, "ωB97M-V_charge_on_them_e": 0.91, "B3LYP-D4_bonds_to_the_centre_Å": {"ring N (like atom 1) of C₂H₃N₃": [1.997], "H₂O": [2.001, 2.005, 2.007]}, "ωB97M-V_chemical_potential_less_that_with_no_outer_waters_kJ_per_mol": -127.4}], "the_first_cluster's_B3LYP-D4_atoms_Å": "Au 0.000 0.000 0.000; C 0.654 -3.981 -0.119; N 1.047 -3.720 -1.396; C 0.902 -2.400 -1.580; N 0.439 -1.897 -0.446; N 0.279 -2.874 0.479; H 0.654 -4.971 0.332; H 1.124 -1.846 -2.489; O 1.742 0.120 0.985; O -0.434 1.879 0.556; O -1.745 -0.244 -0.948; H -2.036 0.595 -1.499; H 0.132 2.551 0.036; H 1.493 0.161 1.990; H 1.400 -4.417 -2.109; H -2.440 -0.447 -0.221; H -1.431 2.163 0.430; H 2.295 0.954 0.707; O 1.008 3.491 -0.844; H 0.895 4.437 -0.663; H 0.659 3.330 -1.763; O 0.075 0.559 -4.505; H 0.431 -0.160 -3.961; H -0.884 0.362 -4.597; O -1.115 -1.685 2.726; H -1.882 -1.340 2.220; H -0.640 -2.249 2.079; O 3.112 2.099 0.188; H 3.522 2.606 0.906; H 2.451 2.706 -0.226; O 0.913 0.002 3.384; H 0.105 -0.554 3.211; H 0.583 0.845 3.730; O -2.730 0.304 -4.697; H -3.143 -0.574 -4.648; H -3.100 0.711 -5.497; O 1.952 -5.556 -3.182; H 1.378 -5.664 -3.958; H 2.827 -5.349 -3.547; O -3.267 -0.827 1.032; H -3.788 -0.062 1.385; H -3.905 -1.543 0.886; O -4.530 1.406 1.942; H -4.415 1.602 2.886; H -5.481 1.503 1.774; O -2.487 1.719 -2.350; H -2.749 1.275 -3.190; H -1.689 2.253 -2.595; O -2.793 2.725 0.242; H -3.019 2.454 -0.670; H -3.448 2.284 0.832; O -0.150 2.902 -3.178; H -0.222 3.608 -3.838; H 0.060 2.072 -3.685"}, {"species": "[Au(C₂H₃N₃)(OH)(H₂O)₂]²⁺", "spin": "singlet", "spins_tried": ["singlet"], "coordination_number": 4, "shape": "square planar", "opposite_each_other": ["H₂O and OH", "H₂O and ring N (like atom 1) of C₂H₃N₃"], "bonds_to_the_centre": [{"donor": "ring N (like atom 1) of C₂H₃N₃", "B3LYP-D4_lengths_Å": [1.986], "ωB97M-V_bond_orders": [0.49]}, {"donor": "OH", "B3LYP-D4_lengths_Å": [1.947], "ωB97M-V_bond_orders": [0.61]}, {"donor": "H₂O", "B3LYP-D4_lengths_Å": [2.048, 2.075], "ωB97M-V_bond_orders": [0.31, 0.28]}], "ωB97M-V_charges_e": {"Au": 1.5, "C₂H₃N₃": 0.46, "OH": -0.41, "H₂O, on average": 0.23}, "the_ligands'_movable_protons_are_on": {"ring N (like atom 3)": 1}, "most_positive_proton": {"on": "O", "ωB97M-V_charge_e": 0.47, "B3LYP-D4_bond_length_Å": 0.979}, "ωB97M-V_levels_eV": {"highest filled": -11.304, "lowest empty": -1.723}, "ωB97M-V_dipole_D": 5.11, "ωB97M-V_SMD_solvation_energy_kJ_per_mol": -875.5, "CCSD_T1_diagnostic": 0.016, "B3LYP-D4_zero_point_energy_kJ_per_mol": 335.0, "symmetry_number": 1, "searched": {"relaxations by the learned potential": 176, "constitutions ranked by DFT": 9, "forms that DFT began to relax": 9}, "B3LYP-D4_harmonic_wavenumbers_cm⁻¹": "40 93 120 155 175 194 196 230 236 260 292 306 460 476 618 629 674 681 715 758 833 893 913 918 977 996 1070 1082 1122 1192 1234 1362 1451 1546 1572 1572 1588 3292 3304 3448 3553 3647 3698 3718 3721", "B3LYP-D4_atoms_Å": "Au 0.000 0.000 0.000; C 2.726 -2.867 0.667; N 3.000 -2.140 1.787; C 2.180 -1.078 1.787; N 1.441 -1.177 0.694; N 1.770 -2.288 -0.015; H 3.235 -3.790 0.393; H 2.135 -0.292 2.538; O 0.196 1.207 1.515; O -0.189 -1.275 -1.626; O -1.457 1.227 -0.751; H 3.702 -2.354 2.500; H -0.407 0.871 2.204; H 0.499 -1.978 -1.514; H -0.015 -0.836 -2.482; H -1.694 1.924 -0.105; H -2.283 0.746 -0.962", "its_clusters_with_outer_waters": [{"hydrogen_bonds_given_to_the_outer_waters": 6, "hydrogen_bonds_taken_from_them": 2, "ωB97M-V_charge_on_them_e": 0.61, "B3LYP-D4_bonds_to_the_centre_Å": {"ring N (like atom 1) of C₂H₃N₃": [2.009], "OH": [1.956], "H₂O": [2.002, 2.057]}, "ωB97M-V_chemical_potential_less_that_with_no_outer_waters_kJ_per_mol": -49.8}], "the_first_cluster's_B3LYP-D4_atoms_Å": "Au 0.000 0.000 0.000; C 3.474 -2.024 0.656; N 2.923 -2.195 1.887; C 1.731 -1.582 1.858; N 1.576 -1.065 0.647; N 2.667 -1.335 -0.116; H 4.450 -2.407 0.362; H 1.021 -1.520 2.679; O 0.117 0.991 1.682; O -0.100 -1.075 -1.751; O -1.570 1.057 -0.652; H 3.351 -2.710 2.717; H -0.796 1.252 1.952; H 0.758 -1.004 -2.290; H -0.894 -0.813 -2.372; H -1.735 1.970 -0.207; H -2.443 0.532 -0.503; O -2.362 1.786 2.693; H -2.970 1.010 2.695; H -2.320 2.096 3.610; O -4.528 2.388 -1.135; H -5.467 2.625 -1.171; H -4.490 1.461 -0.803; O -1.275 -3.528 -0.905; H -1.192 -3.572 0.060; H -0.719 -2.766 -1.169; O -2.057 -0.661 -3.304; H -2.737 -1.239 -2.892; H -2.448 0.249 -3.332; O -2.348 3.248 0.389; H -2.478 2.889 1.298; H -3.224 3.166 -0.050; O -3.956 -0.454 2.456; H -4.843 -0.429 2.851; H -3.542 -1.256 2.814; O 2.241 -0.867 -2.852; H 2.500 -1.619 -3.408; H 2.641 -1.041 -1.967; O 4.062 -3.468 3.956; H 4.154 -2.857 4.730; H 3.557 -4.229 4.283; O -3.805 -0.120 -0.268; H -3.904 -0.327 0.690; H -3.839 -0.977 -0.762; O -3.599 -2.370 -1.758; H -4.300 -2.997 -1.989; H -2.838 -2.905 -1.415; O -3.166 1.848 -3.503; H -2.480 2.524 -3.607; H -3.663 2.111 -2.692; O 4.354 -1.648 5.977; H 5.015 -1.889 6.645; H 3.540 -1.493 6.483"}], "run_times": ["a search by a learned potential (OrbMol-v2, with a cheap continuum), with single points and forces by B3LYP-D4 in C-PCM water in PySCF, 2 runs (17 to 21 atoms): 338 to 345 s each on 8 vCPUs (AMD EPYC).", "relaxation of the likeliest forms by B3LYP-D4 in C-PCM water, in PySCF, 2 runs (17 to 18 atoms): 458 to 523 s each on 8 vCPUs (AMD EPYC).", "a search by a learned potential (OrbMol-v2, with a cheap continuum), with single points by B3LYP-D4 in C-PCM water in PySCF (3 atoms): 18 s on 8 vCPUs (AMD EPYC).", "relaxation of the likeliest forms by B3LYP-D4 in C-PCM water, in PySCF (3 atoms): 17 s on 4 vCPUs (AMD EPYC).", "vibrations by B3LYP-D4 in C-PCM water, in PySCF (3 atoms): 5 s on 4 vCPUs (AMD EPYC).", "def2-TZVPD single points in PySCF, in four functionals in SMD water, and in ωB97M-V also in C-PCM and a vacuum, 9 runs (3 to 18 atoms): 11 to 588 s each on 4 vCPUs (AMD EPYC, Intel Xeon).", "vibrations by B3LYP-D4 in C-PCM water, in PySCF, 3 runs (17 to 18 atoms): 253 to 313 s each on 16 vCPUs (AMD EPYC).", "a search of outer waters by a learned potential (OrbMol-v2, with a cheap continuum), 3 runs (53 to 54 atoms): 1,032 to 1,547 s each on 32 vCPUs (AMD EPYC).", "relaxation with outer waters by B3LYP-D4 in C-PCM water, in PySCF, 3 runs (53 to 54 atoms): 647 to 1,257 s each on 16 vCPUs (AMD EPYC, Intel Xeon).", "def2-TZVPD single points in PySCF, in three functionals in SMD water, 3 runs (53 to 54 atoms): 1,330 to 1,610 s each on 16 vCPUs (AMD EPYC).", "vibrations with outer waters by B3LYP-D4 in C-PCM water, in PySCF, 4 runs (53 to 54 atoms): 1,524 to 1,907 s each on 32 vCPUs (AMD EPYC)."]}